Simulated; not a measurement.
{"formula": "Pb3O2(SO4)", "space_group": "Cmcm", "property": "electric field gradients and quadrupole couplings", "method": {"name": "r²SCAN+rVV10", "program": "dft", "known_error": "In our tests on 74 crystals, 83 quadrupole couplings of various elements lay typically 10% from the measured ones, and within 25% four times in five, though small ones can be far off."}, "notes": ["The gradients are for atoms at rest. Vzz is the tensor's principal value of largest size. A coupling is the size of eQVzz/h, for the isotope's tabulated quadrupole moment Q (Stone, IAEA, INDC(NDS)-0833, 2021). A site's number counts its element's sites in the structure's order.", "Spin–orbit coupling is left out, which can move the gradients at and beside Pb. In our tests it moved some heavy elements' by next to nothing, and Bi's in Bi₂Se₃ by over half.", "We haven't compared a gradient at Pb1 and Pb2 with measurement, so the known error doesn't cover it.", "The remaining notes are on the crystal's structure and ground state.", "The gap in r²SCAN+rVV10 is typically 20 to 30% too narrow, by our tests.", "With spin–orbit coupling a gap in r²SCAN+rVV10 is usually too narrow, so it needn't be nearer the real one than the gap without."], "caution": "Some of these results are doubtful; see the notes after them.", "structure": {"cell": {"a": 10.247, "b": 11.634, "c": 5.872}, "sites": [["Pb", "4c", 0, 0.1067, 0.25], ["Pb", "8g", 0.2439, 0.3949, 0.25], ["S", "4c", 0, 0.6363, 0.25], ["O", "8e", 0.1418, 0, 0], ["O", "8f", 0, 0.2922, 0.5434], ["O", "8g", 0.1197, 0.5635, 0.25]], "relaxed_in": "r²SCAN+rVV10", "starting_structure": "a calculated one from the Materials Project"}, "values": {"sites": {"Pb1": {"Vzz_1e21_V_per_m2": -6.22, "asymmetry": 0.28}, "Pb2": {"Vzz_1e21_V_per_m2": -50.8, "asymmetry": 0.88}, "S": {"Vzz_1e21_V_per_m2": 1.97, "asymmetry": 0.94, "isotope": "33S", "quadrupole_coupling_size_MHz": 3.3, "highest_NQR_line_MHz": 1.88}, "O1": {"Vzz_1e21_V_per_m2": 3.24, "asymmetry": 0.62, "Vzz_axis": "at 32° to its shortest bond (to Pb)", "isotope": "17O", "quadrupole_coupling_size_MHz": 2.01, "highest_NQR_line_MHz": 0.565}, "O2": {"Vzz_1e21_V_per_m2": 12.9, "asymmetry": 0.02, "Vzz_axis": "towards a neighbouring S", "isotope": "17O", "quadrupole_coupling_size_MHz": 7.99, "highest_NQR_line_MHz": 2.4}, "O3": {"Vzz_1e21_V_per_m2": 14.4, "asymmetry": 0.1, "Vzz_axis": "towards a neighbouring S", "isotope": "17O", "quadrupole_coupling_size_MHz": 8.9, "highest_NQR_line_MHz": 2.66}}}, "ground_state": {"method": "r²SCAN+rVV10", "program": "dft", "energy_above_hull_meV_per_atom": 49, "magnetic_order": "none"}, "notes_on_the_results": {"notes": ["By Löwdin's projections, O1's p orbital along the axis of Vzz holds 1.61 electrons, and the two across it 1.69 each on average; O2's p orbital along the axis of Vzz holds 1.45 electrons, and the two across it 1.78 each on average; O3's p orbital along the axis of Vzz holds 1.43 electrons, and the two across it 1.80 each on average. These counts move charge from anions to cations, so they compare only between sites with like neighbours, and to about 0.03 electron. In our tests such counts followed large changes of a gradient, but not always those of about 10%.", "Where the asymmetry is near 1, Vzz's sign and axis say little.", "The remaining notes are on the crystal's structure and ground state.", "Another structure of this formula, a measured one (COD 8103588) in space group P2_1/m, lies 44 meV per atom below the crystal."]}, "run_times": {"this_property": ["r²SCAN+rVV10 single point with electric field gradients (20 atoms, 120 k-points): 12 s on 16 vCPUs (AMD EPYC).", "r²SCAN+rVV10 single point (20 atoms, 120 k-points): 13 s on 16 vCPUs (AMD EPYC).", "Together these used 6.7 vCPU-minutes."]}}